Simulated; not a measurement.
{"formula": "CoP2", "space_group": "P2_1/c", "property": "electric field gradients and quadrupole couplings", "method": {"name": "r²SCAN", "program": "dft", "known_error": "In our tests on 74 crystals, 83 quadrupole couplings of various elements lay typically 10% from the measured ones, and within 25% four times in five, though small ones can be far off."}, "notes": ["The gradients are for atoms at rest. Vzz is the tensor's principal value of largest size. A coupling is the size of eQVzz/h, for the isotope's tabulated quadrupole moment Q (Stone, IAEA, INDC(NDS)-0833, 2021). A site's number counts its element's sites in the structure's order."], "caution": "Some of these results are doubtful; see the notes after them.", "values": {"sites": {"Co": {"Vzz_1e21_V_per_m2": -4.5, "asymmetry": 0.88, "Vzz_axis": "towards a neighbouring P", "isotope": "59Co", "quadrupole_coupling_size_MHz": 45.7, "highest_NQR_line_MHz": 8.98}, "P1": {"Vzz_1e21_V_per_m2": -6.75, "asymmetry": 0.66}, "P2": {"Vzz_1e21_V_per_m2": -3.94, "asymmetry": 0.46}}}, "structure": {"cell": {"a": 5.519, "b": 5.523, "c": 5.586, "beta": 114.34}, "sites": [["Co", "4e", 0.2279, 0.0018, 0.2122], ["P", "4e", 0.1605, 0.128, 0.8186], ["P", "4e", 0.3424, 0.6262, 0.1327]], "relaxed_in": "r²SCAN", "starting_structure": "a measured one from the Crystallography Open Database"}, "ground_state": {"method": "r²SCAN", "program": "dft", "energy_above_hull_meV_per_atom": 0, "magnetic_order": "none"}, "notes_on_the_results": {"notes": ["By Löwdin's projections, Co's d orbitals hold 7.94 electrons, and dxy + dx²−y² − (dxz + dyz)/2 − dz² is −0.09, with z along the axis of Vzz. These counts move charge from anions to cations, so they compare only between sites with like neighbours, and to about 0.03 electron. A positive imbalance makes Vzz more positive, but uneven p orbitals, which aren't counted, often outweigh it.", "Where the asymmetry is near 1, Vzz's sign and axis say little.", "The remaining notes are on the crystal's structure and ground state.", "Learned potentials relaxed some other structures of this formula and put them higher, and DFT didn't calculate them, so one may still be lower.", "At its size, the gap in r²SCAN is typically 20 to 40% too narrow, by our tests, and can be under half the real one."]}, "run_times": {"this_property": ["r²SCAN single point with electric field gradients (12 atoms, 252 k-points): 9 s on 4 vCPUs (AMD EPYC).", "r²SCAN single point (12 atoms, 252 k-points): 12 s on 4 vCPUs (AMD EPYC).", "Together these used 84 vCPU-seconds."]}}